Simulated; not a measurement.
{"formula": "Y2CSe", "space_group": "R-3m", "property": "lattice thermal conductivity", "of": {"temperature_K": 600}, "method": {"name": "the phonons' Boltzmann equation with three-phonon, four-phonon and isotope scattering but none by electrons, and wave-like tunnelling between branches, on forces from r²SCAN", "program": "The DFT code, phono3py 4.13 and FourPhonon 1.3, with our own scripts for the force constants", "known_error": "In our test of r²SCAN near 300 K on 44 crystals that are bonded in three dimensions, it lay typically 13% above single crystals' measured values and 50% above polycrystals', and one in ten was off by a factor of 2. None of those was a metal or a magnet, or held hydrogen."}, "notes": ["The crystal is taken as perfectly ordered, and any mixing of its elements on one kind of site, as in a solid solution, would usually lower the conductivity, and greatly if their masses differ widely.", "The conductivity is a mean over directions, for the perfect lattice as it is at 0 K, whether or not that survives to this temperature.", "The force constants were fitted to the forces in 108 randomly displaced supercells, without the long-range forces of Born charges, which need a gap.", "In r²SCAN the crystal has no gap, or one of under 0.1 eV. Heat that electrons carry, which is most of a good metal's, is left out, and so is their scattering of phonons. In our test, InAs, InSb and black phosphorus, whose calculated gaps are under 0.1 eV, came within 13% of their measured conductivities. Cu, TiC and θ-TaN came within 15% of the lattice's part in published calculations that have that scattering, but W was 4 times as high. Al was about 2 to 3.5 times as high as published even without it. TiN, HfN, TaC and NbC, which were checked for their high values, were 4 to 9 times as high as published lattice parts.", "The strongest bonds set the cubic forces' share, which says little of a loosely held atom.", "The carriers' medians are weighted by the heat that each mode carries, and that of the free path needn't be the product of the other two. These medians follow whichever modes still carry the heat, so more scattering can raise them.", "Branches are counted from the lowest at each wavevector.", "The phonons' mesh has 3,969 wavevectors, and a listed mode's share of the heat is that of all its equivalent wavevectors together. The modes nearest Γ also stand for the longer waves that the mesh misses, so their shares, and those of the lowest frequencies, depend on the mesh.", "Tunnelling between branches is in the conductivity, and is left out of the shares of the heat and of the medians.", "The heat capacity and the diffusivity too are the vibrations' alone.", "The supercells' electrons are smeared by 0.2 eV, which weakens any anomaly that comes from the Fermi surface.", "Wavevectors q are in the reciprocal axes of the conventional cell."], "caution": "The crystal's structure or ground state is in some doubt; see the notes after the results.", "values": {"conductivity_W_per_m_K": 4.5, "conductivity_by_axis_W_per_m_K": {"a": 4.4, "b": 4.4, "c": 4.5}, "isotopically_pure_conductivity_W_per_m_K": 4.5, "conductivity_in_100_nm_grains_W_per_m_K": 3.7, "conductivity_by_axis_within_one_100_nm_grain_W_per_m_K": {"a": 3.7, "b": 3.7, "c": 3.5}, "frequency_below_which_heat_is_carried_in_100_nm_grains_cm-1": {"50%": 107, "90%": 185}, "percent_of_heat_by_the_lowest_three_branches_in_100_nm_grains": 63, "lattice_thermal_diffusivity_mm2_per_s": 2.2, "isochoric_heat_capacity_MJ_per_m3_K": 1.99, "heat_carriers": {"median_free_path_nm": 10, "median_speed_km_per_s": 2.9, "median_lifetime_ps": 3.9, "percent_of_heat_capacity_that_carries_half_the_heat": 3.5}, "frequency_below_which_heat_is_carried_cm-1": {"50%": 96, "90%": 174}, "percent_of_heat_by_frequency_cm-1": {"0 to 50": 23, "50 to 100": 31, "100 to 150": 27, "150 to 200": 12, "200 to 250": 1, "250 to 300": 0, "300 to 350": 1, "over 350": 4}, "percent_of_heat_by_branch": {"1": 24, "2": 20, "3": 25, "4": 9, "5": 8, "6": 4, "7 to 12": 11}, "modes_that_carry_the_most_heat": [{"branch": 3, "at": "q = (1/21, 0, 0)", "equivalent_wavevectors": 6, "frequency_cm-1": 29, "speed_km_per_s": 5.9, "lifetime_ps": 27, "percent_of_heat": 2.9}, {"branch": 3, "at": "q = (0, 0, 1/3)", "equivalent_wavevectors": 2, "frequency_cm-1": 34, "speed_km_per_s": 5.9, "lifetime_ps": 46, "percent_of_heat": 2.2}, {"branch": 1, "at": "q = (0, 1/21, 1/3)", "equivalent_wavevectors": 6, "frequency_cm-1": 26, "speed_km_per_s": 3.5, "lifetime_ps": 54, "percent_of_heat": 1.9}, {"branch": 2, "at": "q = (1/21, 0, 1/3)", "equivalent_wavevectors": 6, "frequency_cm-1": 26, "speed_km_per_s": 3.6, "lifetime_ps": 40, "percent_of_heat": 1.5}, {"branch": 1, "at": "q = (1/21, 0, 0)", "equivalent_wavevectors": 6, "frequency_cm-1": 17, "speed_km_per_s": 3.5, "lifetime_ps": 35, "percent_of_heat": 1.3}, {"branch": 3, "at": "q = (0, 1/21, 1/3)", "equivalent_wavevectors": 6, "frequency_cm-1": 44, "speed_km_per_s": 5.7, "lifetime_ps": 13, "percent_of_heat": 1.3}, {"branch": 3, "at": "q = (1/21, 1/21, 0)", "equivalent_wavevectors": 6, "frequency_cm-1": 50, "speed_km_per_s": 5.7, "lifetime_ps": 11, "percent_of_heat": 0.8}, {"branch": 3, "at": "q = (1/21, 0, 1/3)", "equivalent_wavevectors": 6, "frequency_cm-1": 46, "speed_km_per_s": 5.9, "lifetime_ps": 7.5, "percent_of_heat": 0.8}], "heat_capacity_weighted_anharmonic_linewidth_percent_of_frequency": 3.8, "cubic_forces_at_classical_thermal_displacements_percent_of_harmonic": 18, "four_phonon_percent_of_heat_carrying_phonons_scattering": 13, "tunnelling_percent_of_conductivity": 5}, "structure": {"cell": {"a": 3.77, "c": 19.7}, "sites": [["Y", "6c", 0, 0, 0.2658], ["C", "3a", 0, 0, 0], ["Se", "3b", 0, 0, 0.5]], "relaxed_in": "r²SCAN", "starting_structure": "a calculated one from the Alexandria database"}, "ground_state": {"method": "r²SCAN", "program": "dft", "energy_above_hull_meV_per_atom": 0, "magnetic_order": "none"}, "notes_on_the_results": {"notes": ["The conductivity would be 19% higher without four-phonon scattering, and 2% lower in the relaxation-time approximation.", "Our own correction for the longest sound waves, which phono3py's mesh samples poorly, gives 6% of the conductivity.", "The grains' walls are taken to scatter every phonon. The conductivity in grains includes 0.21 W/(m K) of tunnelling, which was calculated again with the walls' scattering added to the modes' widths. The values by axis within one grain include tunnelling.", "Tunnelling isn't calculated again for the mean values without four-phonon scattering and with one isotope of each element, but is held at 0.21 W/(m K).", "By the fitted force constants, the lowest optical mode at Γ is 133 cm⁻¹, moving the atoms mostly perpendicular to c, with 100% of its kinetic energy on Y; and the lowest mode of the waves that double the cell, at q = (0, 0, 3/2), is 73 cm⁻¹, moving the atoms mostly perpendicular to c, with 97% of its kinetic energy on Y. A mode can be low because its atoms are heavy, so these shares needn't show which atom is held most loosely.", "A separate calculation of its harmonic spectrum, by frozen waves, found no imaginary mode at its own wavevectors.", "The remaining notes are on the crystal's structure and ground state.", "In r²SCAN, a gap as narrow as this crystal's is often half the real one, or less."]}, "run_times": {"this_property": ["Drawing of randomly displaced supercells: 1 s on 4 vCPUs (AMD EPYC).", "r²SCAN single point, 110 runs: from 8 s (16 atoms, 4×4×4 k-mesh) to 47 s (32 atoms, 90 k-points) on 16 vCPUs (AMD EPYC), summing to 33 min.", "r²SCAN single point, 2 runs (16 atoms, 49 k-points): 27 to 30 s each on 4 vCPUs (AMD EPYC).", "phono3py and FourPhonon, phonon Boltzmann transport with three-phonon scattering and randomly sampled four-phonon processes, after a fit of force constants to given forces (4 atoms, 3,969 three-phonon q-points): 3.4 min on 16 vCPUs (AMD EPYC).", "Together these used 9.7 vCPU-hours."]}}